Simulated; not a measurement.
{"formula": "Rb3BrF2", "space_group": "Immm", "property": "spin–orbit splittings at the band edges", "method": {"name": "r²SCAN with spin–orbit coupling", "program": "dft", "known_error": "In our tests on 11 semiconductors with no atom heavier than tellurium, r²SCAN's split-off energies were typically 5% under the measured ones (in Carrier and Wei, arXiv:cond-mat/0403409), while its gaps are usually too narrow, and its spin splittings have had only one test against measurement (Sakano et al., arXiv:1205.3005)."}, "notes": ["The bands, and so the gap, were made self-consistent with spin–orbit coupling, with no atom moved.", "The crystal has an inversion, which with time reversal keeps every level twofold, so no band's spins are split.", "The remaining notes are on the crystal's structure and ground state.", "The gap of a halide in r²SCAN+rVV10 is typically 25 to 35% too narrow, by our tests."], "caution": "Some of these results are doubtful; see the notes after them.", "structure": {"cell": {"a": 4.427, "b": 5.507, "c": 14.106}, "sites": [["Rb", "2a", 0, 0, 0], ["Rb", "4j", 0.5, 0, 0.3007], ["Br", "2c", 0.5, 0.5, 0], ["F", "4i", 0, 0, 0.1898]], "relaxed_in": "r²SCAN+rVV10", "starting_structure": "a calculated one from the Alexandria database"}, "values": {"r²SCAN_gap_without_the_coupling_eV": 5.17, "r²SCAN_gap_with_the_coupling_eV": 5.08, "valence_top_at": "Γ", "conduction_bottom_at": "Γ", "valence_spin_splitting_meV": 0, "valence_spin_splitting_coefficient_α_eV_Å": 0, "conduction_spin_splitting_meV": 0, "conduction_spin_splitting_coefficient_α_eV_Å": 0}, "ground_state": {"method": "r²SCAN+rVV10", "program": "dft", "energy_above_hull_meV_per_atom": 27, "magnetic_order": "none"}, "notes_on_the_results": {"notes": ["Without the coupling, the valence edge at Γ has three levels within 303 meV. With it, the second pair of levels there lies 237 meV lower than the first, and the third 604 meV lower. The closest fit to one threefold level has a split-off energy of 435 meV. That doesn't count as a value, since levels so far apart may be unrelated, and fit by chance.", "Without the coupling, the conduction edge isn't a threefold level that lies clear of the other bands, so it gets no split-off energy."]}, "run_times": {"this_property": ["r²SCAN single point, 2 runs (6 atoms): 7 s (240 k-points) and 12 s (48 k-points) on 4 vCPUs (Intel Xeon).", "r²SCAN single point with band energies, 2 runs (6 atoms, 48 k-points): 7 s (bands at 4 k-points) and 10 s (bands at 78 k-points) on 4 vCPUs (Intel Xeon).", "r²SCAN+SOC single point with band energies (6 atoms, 48 k-points, with a search for the band edges over many further k-points): 7 s on 16 vCPUs (Intel Xeon).", "Together these used 4.3 vCPU-minutes."]}}